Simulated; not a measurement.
{"formula": "Pb7O4(BO3)Br3", "space_group": "C2/c", "property": "relaxed structure and ground state", "method": {"name": "PBE", "program": "dft", "in_general": "The crystal is relaxed with density functional theory in a plane-wave PAW code, using PBE, a GGA functional, with spin. DFT starts from a learned potential's guess (PET-MAD or PET-OMat) where that lies near the starting structure, and from the starting structure too where the guess goes far. A few collinear magnetic orders are tried wherever a moment survives, and the relaxation keeps the starting symmetry unless such an order lowers it. All this is at 0 K, for perfectly ordered crystals, without zero-point energy, spin–orbit coupling, a Hubbard U or long-range dispersion forces.", "caveats": ["Spin–orbit coupling, which is left out, may narrow this gap. In our tests on 186 insulators with lead, pooled over methods from PBE and r²SCAN to hybrids and G₀W₀, it took 0.3 eV off the gap in the median, and up to 1.4."]}, "values": {"volume_Å3_per_atom": 23.22, "density_g_per_cm3": 7.2, "formation_energy_eV_per_atom": -1.306, "band_gap_eV": 2.02, "least_direct_gap_eV": 2.06, "magnetic_order": "none"}, "structure": {"cell": {"a": 16.92, "b": 9.055, "c": 22.032, "beta": 97.95}, "sites": [["Pb", "8f", 0.0319, 0.153, 0.9498], ["Pb", "8f", 0.0368, 0.2414, 0.1134], ["Pb", "8f", 0.1091, 0.4618, 0.5144], ["Pb", "8f", 0.1124, 0.3697, 0.679], ["Pb", "8f", 0.1486, 0.2307, 0.2842], ["Pb", "8f", 0.1849, 0.0667, 0.5779], ["Pb", "8f", 0.236, 0.167, 0.8564], ["B", "8f", 0.2166, 0.001, 0.7139], ["O", "8f", 0.0146, 0.3478, 0.0191], ["O", "8f", 0.0633, 0.0446, 0.0508], ["O", "8f", 0.0999, 0.2627, 0.5867], ["O", "8f", 0.1403, 0.4237, 0.1222], ["O", "8f", 0.1903, 0.1164, 0.1756], ["O", "8f", 0.2306, 0.0248, 0.2771], ["O", "8f", 0.2271, 0.1395, 0.6901], ["Br", "4c", 0.25, 0.25, 0], ["Br", "4e", 0, 1.0015, 0.25], ["Br", "8f", 0.0697, 0.4578, 0.8454], ["Br", "8f", 0.1692, 0.142, 0.4157]], "relaxed_in": "PBE", "starting_structure": "a measured one from the Crystallography Open Database", "before_relaxation": {"space_group": "C2/c", "cell": {"a": 16.197, "b": 8.928, "c": 21.278, "beta": 97.88}, "sites": [["Pb", "8f", 0.0327, 0.1523, 0.9465], ["Pb", "8f", 0.0384, 0.2387, 0.1143], ["Pb", "8f", 0.1122, 0.4602, 0.5144], ["Pb", "8f", 0.1144, 0.3654, 0.6833], ["Pb", "8f", 0.1393, 0.2347, 0.2827], ["Pb", "8f", 0.1901, 0.0647, 0.5756], ["Pb", "8f", 0.2295, 0.1655, 0.8533], ["B", "8f", 0.2165, 0.0036, 0.716], ["O", "8f", 0.0158, 0.3455, 0.0181], ["O", "8f", 0.066, 0.0442, 0.0491], ["O", "8f", 0.1024, 0.2611, 0.5892], ["O", "8f", 0.1428, 0.4212, 0.1253], ["O", "8f", 0.1899, 0.1037, 0.1706], ["O", "8f", 0.2286, 0.0388, 0.279], ["O", "8f", 0.2336, 0.1463, 0.6986], ["Br", "4c", 0.25, 0.25, 0], ["Br", "4e", 0, 0.9516, 0.25], ["Br", "8f", 0.0765, 0.4611, 0.8505], ["Br", "8f", 0.1693, 0.1418, 0.417]]}}, "measured": ["Measured at an unlisted temperature: a = 16.197 Å, b = 8.928 Å, c = 21.278 Å and β = 97.88° (Dong et al., Inorganic Chemistry, 2013; COD 4336254). The relaxed volume is 9.7% larger. In the measured cell, the relaxed fractional coordinates put the farthest atom 0.45 Å from its measured place."], "notes_on_the_results": {"notes": ["Relaxed Pb₇O₄(BO₃)Br₃: space group C2/c, 72 atoms in the primitive cell, 23.22 Å³ per atom, 7.20 g/cm³", "Neighbours: Pb1 and Pb3 have 4 O at 2.36 to 2.58 Å, 7 Pb at 3.68 to 4.01 Å and 3 Br at 3.58 to 3.84 Å [more Br from 3.97 Å]. Pb2 has 4 O (3 at 2.27 to 2.39 and 1 at 2.99 Å), 3 Br (1 at 3.46, 1 at 3.57 and 1 at 3.83 Å) and 2 Pb at 3.68 and 3.77 Å. Pb4 has 4 O (2 at 2.24 to 2.33 and 2 at 2.84 to 2.86 Å, the nearest two 82° apart) and 1 Br at 3.16 Å. Pb5 has 3 O (1 at 2.34, 1 at 2.41 and 1 at 2.79 Å, the nearest two 84° apart) and 3 Br (1 at 2.98, 1 at 3.27 and 1 at 3.47 Å). Pb6 has 4 O at 2.29 to 2.71 Å and 3 Br (1 at 3.59, 1 at 3.60 and 1 at 3.61 Å). Pb7 has 3 O (1 at 2.24, 1 at 2.46 and 1 at 2.48 Å) and 2 Br at 3.23 and 3.35 Å [1 more Br at 3.84 Å]. B has 3 O (1 at 1.38, 1 at 1.39 and 1 at 1.40 Å). O1, O2 and O3 have 4 Pb at 2.24 to 2.47 Å. O4 has 4 Pb at 2.24 to 2.58 Å. O5 has 1 B at 1.39 Å and 4 Pb at 2.48 to 2.99 Å. O6 has 1 B at 1.40 Å and 3 Pb (1 at 2.34, 1 at 2.46 and 1 at 2.86 Å). O7 has 1 B at 1.38 Å and 3 Pb (1 at 2.41, 1 at 2.56 and 1 at 2.84 Å). Br1 has 8 Pb at 3.23 to 3.81 Å. Br2 has 4 Pb (2 at 3.27 and 2 at 3.83 Å, the nearest two 101° apart). Br3 has 7 Pb at 3.16 to 3.92 Å. Br4 has 6 Pb (1 at 2.98 and 5 at 3.35 to 3.69 Å). The shortest Pb–B distance is 2.94 Å.", "DFT ends in this structure from a learned potential's guess, which lay near the starting structure.", "Formation energy: −1.306 eV per atom, from fcc Pb (space group Fm-3m), α-rhombohedral B (space group R-3m), O₂ molecules and solid Br₂ (space group Cmce).", "Magnetism: no moments survive from a start with parallel spins.", "Band gap (PBE): 2.02 eV, indirect, from a point near k = (0.19, 0.37, −0.02) to Γ. At their nearest, the two edges' k-points lie 0.27 Å⁻¹ apart. The least direct gap is 2.06 eV, at Γ. Spin–orbit coupling, which is left out, may narrow this gap. In our tests on 186 insulators with lead, pooled over methods from PBE and r²SCAN to hybrids and G₀W₀, it took 0.3 eV off the gap in the median, and up to 1.4. Here k is in the reciprocal axes of the conventional cell."]}, "run_times": {"this_calculation": ["The learned potential PET-MAD, first guess at the structure, which DFT may not use (72 atoms): 17 s on 4 vCPUs (AMD EPYC).", "PBE single point (72 atoms, 9 k-points, spin-polarised): 38 s on 16 vCPUs (AMD EPYC).", "PBE relaxation, 2 runs (72 atoms): 66 s (30 k-points, 2 steps) and 73 s (9 k-points, 11 steps) on 16 vCPUs (AMD EPYC).", "PBE single point with band energies, 3 runs (72 atoms, 9 k-points): from 29 s (bands at 20 k-points) to 60 s (bands at 37 k-points) on 16 vCPUs (AMD EPYC), summing to 2.0 min.", "Together these used 81 vCPU-minutes."]}}